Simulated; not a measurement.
{"step": "SiFI3* → SiFI2* + I*", "face": "Mo₅Si₃(110)", "about": "Part of a network of reactions for the thermal atomic layer deposition of Mo5Si3 on itself. The slab was cut from the crystal at rev-vdW-DF2's lattice (a = 9.661, c = 4.905 Å), and is 6.8 Å thick, with its lowest 39% of atoms held and Si outermost. In rev-vdW-DF2 it had the lowest surface energy of 18 endings of 3 low-index faces that aren't polar, each in its smallest cell, at chemical potentials midway between those of the film's equilibria with its two neighbouring solids. In rev-vdW-DF2's tests of this slab with Cl, CO and an adatom, a finer k-mesh than the energies' moved an energy of adsorption by up to 0.01 eV (0.7%), a wider cell (where the site was the same) by 0.010 eV (0.5%), and more held layers by 0.11 eV (5.8%), where the percentages are of those energies' mean size.", "method": "Plane-wave PAW DFT in our DFT code. rev-vdW-DF2 made the structures and vibrations, from starts that learned potentials proposed, and r²SCAN+rVV10, optB88-vdW and RPBE are single points on those structures. optB88-vdW is close kin to rev-vdW-DF2, so their agreement shows little, and RPBE has no dispersion, so it binds large fragments too weakly. A star marks what is adsorbed. Each fragment is alone in its cell on a clean face, where a film that grows is crowded and rough. Energies are electronic, with no zero-point energy unless they say so. The slab is Mo30Si24, with its lowest 21 atoms held, in a cell of 1.01 nm² by 25 Å, with a dipole correction. Its k-mesh is 2×2 shifted for structures and 3×3 for energies, which are extrapolated from a Gaussian smearing of 0.2 eV. Each energy had a search for lower electronic states. rev-vdW-DF2's also tested for a magnet, and the other methods have spin only where it found one. Wavenumbers are with the slab held still, so by the reduced mass the stretch of a bond to one of its atoms is too low, by up to about half where that atom is much the lighter. Reactants and products are each at their lowest found, and apart, from runs that aren't among those timed here. For a metal complex that any cycle doses, a whole silane, H2, O2, O3 and N2O, that is only among the forms in which it lands from the gas. Free molecules and solids were relaxed in rev-vdW-DF2 too, in cells and meshes of their own, and each method has one cutoff for them and the slab. Atoms count as bonded within 1.22 times the sum of their covalent radii plus 0.1 Å, and hollows of different stacking aren't told apart.", "search": "The learned potential PET-MAD began 18 scans and 40 guesses with the bonds half made, and refined the lowest, which it also tried at 24 other places. Another learned potential climbed from 32 copies of the lowest tops. DFT tried 3 of the lowest paths, and a lower one may exist. Moves between sites and conformers are taken to be faster than the step. One calculator jumped between all these structures, which is the likely cause of any warning on its trajectory's energy.", "known_errors": ["Against 15 barriers of small molecules on Ru, Rh, Ir and NiAl, derived from measurements (three are those of functionals that match molecular beams, one of them RPBE), the mean absolute error was 0.41 eV (46% of the mean size) in rev-vdW-DF2, 0.50 (55%) in r²SCAN+rVV10, 0.35 (39%) in optB88-vdW and 0.16 (18%) in RPBE. On average rev-vdW-DF2 put the 7 from the gas 0.56 eV (77%) too low, the 5 splittings on the surface 0.29 eV (31%) too low and the 3 recombinations 0.28 eV (22%) too high. In rev-vdW-DF2, 29 differences between them of over 0.2 eV (0.87 on average) were 58% off, and 86% had the right sign. So rev-vdW-DF2 missed our pass mark (0.2 eV and 25%, with differences under 50% off and 85% right in sign). RPBE met it. Trends between faces are barely tested. No measured case had a halogen, a precursor or a large ligand, or was on Mo or a silicide.", "A random 162 steps were searched again on PET-MAD alone, about three times as hard and from another seed. In rev-vdW-DF2 its top was over 0.1 eV lower (about 14% of a typical barrier) in 24, and that much higher in 11. Only 10 of the lower ones were converged saddles that lead to the products, and those were at most 0.5 eV lower.", "As a test of the program alone, VASP made r²SCAN+rVV10 single points on the same structures for 1099 steps of smaller fragments without spin. Its barriers differed from our DFT code's by a mean 0.004 eV (0.6% of their mean size), and by at most 0.03."], "outcome": "The top is a saddle that was converged on DFT's forces, with a negative curvature along its mode. DFT relaxations from its two sides gave the structures before and after it. Those could stop at 0.05 eV/Å, so either may be a shelf and no true minimum.", "top_above_the_reactants_eV": {"rev-vdW-DF2": 0.16, "r²SCAN+rVV10": 0.21, "optB88-vdW": 0.15, "RPBE": 0.09, "range": "0.12 eV, 79% of their mean size (0.06 eV without RPBE)"}, "top_above_the_free_molecule_eV": {"rev-vdW-DF2": -0.64, "r²SCAN+rVV10": -0.56, "optB88-vdW": -0.72, "RPBE": 0.51, "range": "1.23 eV, 202% of their mean size (0.16 eV without RPBE)", "signs": "differ, but only by RPBE's"}, "reaction_energy_eV": {"rev-vdW-DF2": -2.09, "r²SCAN+rVV10": -2.01, "optB88-vdW": -1.98, "RPBE": -1.36, "range": "0.73 eV, 39% of their mean size (0.11 eV without RPBE)", "signs": "agree"}, "rates": {"about": "By transition-state theory, at kT/h over the highest in free energy of the top and the two sides, with no tunnelling, diffusion or count of equivalent paths. Where two fragments meet, a constant is per site, and is to be multiplied by both coverages. The adsorbate's atoms vibrate harmonically on a rigid slab, with imaginary modes and those under 50 cm⁻¹ raised to that, which understates the entropy of what is loosely bound.", "°C": [200, 300, 400], "forward": {"rev-vdW-DF2_zero_point_change_to_the_top_eV": -0.01, "rev-vdW-DF2_prefactor_over_the_top_at_300_°C_per_s": "2.6e+12", "log10_rate_constant_per_s": {"rev-vdW-DF2": [10.8, 11.1, 11.3], "r²SCAN+rVV10": [10.3, 10.7, 10.9], "optB88-vdW": [10.9, 11.2, 11.4], "RPBE": [11.6, 11.7, 11.8], "range": [1.3, 1.0, 0.9], "range_without_RPBE": [0.6, 0.5, 0.5]}}, "backward": {"rev-vdW-DF2_zero_point_change_to_the_top_eV": 0.01, "rev-vdW-DF2_prefactor_over_the_top_at_300_°C_per_s": "5.2e+12", "log10_rate_constant_per_s": {"rev-vdW-DF2": [-11.4, -7.2, -4.2], "r²SCAN+rVV10": [-11.0, -6.9, -4.0], "optB88-vdW": [-10.1, -6.1, -3.3], "RPBE": [-2.9, -0.1, 1.8], "range": [8.5, 7.1, 6.0], "range_without_RPBE": [1.3, 1.1, 0.9]}}, "from_the_gas": {"about": "Of an ideal gas that is trapped at every collision, and then either leaves or takes this step, on 15 sites a nm².", "collisions_per_site_and_s_at_10_Pa": [3900.0, 3500.0, 3300.0], "log10_chance_per_collision": {"rev-vdW-DF2": [0.0, -0.1, -0.4], "r²SCAN+rVV10": [-0.1, -0.4, -0.8], "optB88-vdW": [0.0, 0.0, -0.1], "RPBE": [-10.7, -9.6, -8.7], "range": [10.7, 9.6, 8.6], "range_without_RPBE": [0.1, 0.4, 0.7]}}}, "in_rev-vdW-DF2": {"apart": {"SiFI3*": "I to 2 Mo", "SiFI2*": "Si to 1 Si; I to 2 Mo (×2)", "I*": "I to 2 Mo"}, "along_the_path": {"before": {"eV_against_the_top_on_the_structures_mesh": -0.07, "parting_Si2–I3_Å": 2.66, "bonded": "I to 2 Mo"}, "top": {"eV_against_the_top_on_the_structures_mesh": 0.0, "parting_Si2–I3_Å": 2.84, "bonded": "I to 2 Mo"}, "after": {"eV_against_the_top_on_the_structures_mesh": -1.0, "parting_Si2–I3_Å": 3.49, "bonded": "Si to 1 Si; I to 2 Mo"}}, "at_the_top": {"bonds_to_the_slab_Å": {"I3–Mo(s)": [2.76, 2.76]}, "own_bonds_Å": {"F1–Si2": 1.62, "Si2–I3": 2.84, "Si2–I4": 2.48, "Si2–I5": 2.48}, "bader_charge_e": -0.25, "bader_charges_e": {"F1": -0.88, "Si2": 1.64, "I3": -0.21, "I4": -0.4, "I5": -0.41}, "work_function_eV": {"clean": 4.92, "with_it": 4.7}, "d_band_centre_of_the_bonded_atoms_when_clean_eV": -0.32, "largest_move_of_a_slab_atom_Å": 0.13, "wavenumbers_cm-1": "62i 7 11 19 34 41 57 76 90 130 162 187 299 382 792", "structure_Å": "F1 0.00 0.00 2.15; Si2 -1.30 0.73 2.78; I3 -3.21 2.40 1.50; I4 -2.71 -1.06 3.76; I5 -0.40 2.32 4.45; Mo(s) -2.17 3.31 -0.90; Mo(s) -4.04 1.29 -0.89"}}, "notes": ["SiFI3* is taken as it lands from the gas, with no full bond from its Si to the slab. A form with one may be much lower, and may be the one in which it lands on another face.", "In RPBE the reactant lies above the free molecule at this structure, so that method's rates here mean little."], "run_times": ["a search for a fragment's poses with the learned potential PET-MAD (59 atoms): 495 s on 16 vCPUs (AMD EPYC).", "a search for a step's saddles with the learned potential PET-MAD (59 atoms): 1,061 s on 16 vCPUs (AMD EPYC).", "rev-vdW-DF2 search for a saddle and its ends in our DFT code, with the learned potential PET-MAD choosing the steps, 2 runs (59 atoms): 368 to 997 s each on 16 vCPUs (AMD EPYC, Intel Xeon).", "rev-vdW-DF2 relaxation of a slab in our DFT code (54 atoms): 20 s on 16 vCPUs (AMD EPYC).", "rev-vdW-DF2 single point on a slab in our DFT code, with a search for lower electronic states, 3 runs (54 to 59 atoms): 17 to 216 s each on 16 vCPUs (AMD EPYC, Intel Xeon).", "r²SCAN+rVV10 single point on a slab in our DFT code, with a search for lower electronic states, 2 runs (54 to 59 atoms): 51 to 107 s each on 16 vCPUs (AMD EPYC).", "optB88-vdW single point on a slab in our DFT code, with a search for lower electronic states, 2 runs (54 to 59 atoms): 37 to 41 s each on 16 vCPUs (AMD EPYC, Intel Xeon).", "RPBE single point on a slab in our DFT code, with a search for lower electronic states, 2 runs (54 to 59 atoms): 41 to 47 s each on 16 vCPUs (Intel Xeon).", "searches for saddles and their ends with a learned potential, and not DFT (59 atoms): 27 s on one shared H100.", "rev-vdW-DF2 force constants of an adsorbate by finite differences in our DFT code (59 atoms): 836 s on 16 vCPUs (Intel Xeon)."]}